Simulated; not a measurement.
{"formula": "Rb3Pr2NdO6", "space_group": "C2/m", "property": "relaxed structure and formation energy", "method": {"name": "r²SCAN", "program": "our DFT code", "known_error": "On compounds of trivalent lanthanides with 4f in the core in our tests, it missed measured volumes by 1.5% and five formation enthalpies by 0.1 eV per atom on average. Its competing phases and elements may have used any of our builds. Put on one zero, their energies agreed within 0.13 meV per atom in nine of ten, but about one magnetic run in fifty ended in another state."}, "notes": ["A learned potential took the relaxation's first steps, and DFT finished it. No distortion of lower symmetry was looked for, except any that an order of spins or orbitals brings, so the crystal may be unstable against one.", "The hull is built from a list of measured and predicted phases of these elements, in the same method. Most of those were relaxed by a learned potential and then loosely by DFT, which in a few left the potential's cell as it was.", "A label such as Rb1 counts that element's sites, in the structure's order.", "Our list of phases has no other structure of this formula, so none was compared.", "Pr and Nd are calculated as trivalent, with their 4f electrons held in the core, so those moments and levels are left out. Their PAW files are pslibrary's, regenerated with an added f projector that was set by agreement with VASP.", "Holding 4f in the core leaves false steps in formation energy from one lanthanide to the next. In our tests against measurement, and relative to La₂O₃, the sesquioxides in plain r²SCAN are bound too weakly by 0.4 eV for each Pr, 0.25 for Nd and 0.1 for Sm, and too strongly by up to 0.1 for Tb to Er and 0.2 for Tm. Gd's and Lu's, with 4f in the valence, are 0.15 and 0.2 too weak on that scale. The steps are smaller in alloys. The energy above the hull mostly cancels these steps. A frozen 4f shell overstates the lanthanides' contraction. In our r²SCAN tests against measured cells, insulators' volumes were typically 2% too large with Pr or Nd and 1 to 2% too small with Dy to Tm, against 0.5% too large with Y, La or Lu. Pr's filled 4f level can really lie above the anions' bands, and narrow the gap greatly. Pr₂O₃'s measured optical gap is 3.9 eV (quoted by Boust et al., arXiv:2110.00400), while in our test HSE06 gave 5.3 with Pr's 4f shell frozen.", "The gap in r²SCAN is usually too narrow, unless a real 4f level lies inside it."], "values": {"formation_energy_eV_per_atom": -2.758, "energy_above_hull_meV_per_atom": 0, "band_gap_eV": 3.82, "gap_is_direct": false, "least_direct_gap_eV": 3.84, "density_g_per_cm3": 5.62, "volume_Å3_per_atom": 19.17, "magnetic_order_without_4f_moments": "none", "dimensions_of_bonding": 3, "is_polar": false, "nearest_neighbours_Å": {"Nd–O": 2.42, "Pr–O": 2.45, "Rb–O": 2.96}, "neighbours": {"Rb1": "6 O (4 at 2.96 and 2 at 2.98 Å) [RbO₆ octahedron, angles 76 to 104°]", "Rb2": "6 O (4 at 2.96 and 2 at 2.98 Å) [RbO₆ octahedron, angles 76 to 104°]", "Pr": "6 O at 2.45 Å [PrO₆ octahedron, angles 82 to 98°]", "Nd": "6 O at 2.42 Å [NdO₆ octahedron, angles 83 to 97°]", "O1": "1 Nd at 2.42 Å, 2 Pr at 2.45 Å and 3 Rb (2 at 2.96 and 1 at 2.98 Å)", "O2": "1 Nd at 2.42 Å, 2 Pr at 2.45 Å and 3 Rb (2 at 2.96 and 1 at 2.98 Å)"}, "shortest_distances_of_other_pairs_Å": {"Rb–Rb": 3.67, "Pr–Pr": 3.67, "Pr–Nd": 3.67, "Rb–Nd": 3.91, "Rb–Pr": 3.91}, "lowest_mixture_of_other_formulas": [{"formula": "RbPrO2", "space_group": "R-3m", "share_of_atoms": 0.667, "formation_energy_eV_per_atom": -2.744, "structure_is_from": "the Materials Project"}, {"formula": "RbNdO2", "space_group": "R-3m", "share_of_atoms": 0.333, "formation_energy_eV_per_atom": -2.788, "structure_is_from": "the Materials Project"}], "energy_above_that_mixture_meV_per_atom": 0}, "structure": {"cell": {"a": 6.36, "b": 11.016, "c": 6.902, "beta": 107.89}, "sites": [["Rb", "2a", 0, 0, 0], ["Rb", "4g", 0, 0.3336, 0], ["Pr", "4h", 0, 0.1667, 0.5], ["Nd", "2d", 0, 0.5, 0.5], ["O", "4i", 0.2303, 0, 0.6835], ["O", "8j", 0.2266, 0.3346, 0.6835]], "relaxed_in": "r²SCAN", "before_relaxation": {"source": "a calculated one from the Alexandria database", "space_group": "C2/m", "cell": {"a": 6.396, "b": 11.079, "c": 6.954, "beta": 107.86}, "sites": [["Rb", "2a", 0, 0, 0], ["Rb", "4g", 0, 0.3336, 0], ["Pr", "4h", 0, 0.1667, 0.5], ["Nd", "2d", 0, 0.5, 0.5], ["O", "4i", 0.2293, 0, 0.6817], ["O", "8j", 0.2262, 0.3344, 0.6817]]}}, "notes_on_the_results": {"notes": ["Through its 6 O, Pr shares edges with 3 Pr and 3 Nd. Through its 6 O, Nd shares edges with 6 Pr. That count leaves out Rb.", "The formation energy is relative to bcc Rb, double hcp Pr, double hcp Nd and O₂ molecules.", "No moments survive from a start with parallel spins.", "The band gap is indirect, from Γ to the zone-boundary point k = (0, 1, 0). The least direct gap lies at the zone-boundary point k = (0, 1, 0). Here k is in the reciprocal axes of the conventional cell."]}, "run_times": {"relaxation_and_ground_state": ["The learned potential PET-OMat, first guess at the structure, which DFT may not use (12 atoms): 13 s on 4 vCPUs (AMD EPYC).", "Our DFT code, r²SCAN single point, 2 runs (12 atoms): 16 s (45 k-points, spin-polarised) and 29 s (180 k-points) on 4 vCPUs (Intel Xeon).", "Our DFT code, r²SCAN relaxation (12 atoms, 45 k-points, 6 steps): 36 s on 4 vCPUs (Intel Xeon).", "Our DFT code, r²SCAN single point with band energies (12 atoms, 36 k-points, bands at 97 k-points): 5 s on 16 vCPUs (AMD EPYC).", "Our DFT code, r²SCAN single point with band energies, 2 runs (12 atoms, 36 k-points): 14 s (bands at 30 k-points) and 27 s (bands at 56 k-points) on 4 vCPUs (Intel Xeon).", "Together these used 10 vCPU-minutes."]}}